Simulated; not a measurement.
{"formula": "Sc5HfN5", "space_group": "C2/m", "property": "barrier to an atom's migration", "of": {"atom": "N", "mechanism": "interstitial", "path": "the easiest that leads in all three directions"}, "method": {"name": "r²SCAN in a supercell, on paths from nudged elastic bands in the learned potential PET-MAD", "program": "The DFT code, with UPET 0.3.1 and ASE 3.30 for the paths", "known_error": ""}, "notes": ["The barrier is the least energy, above the lowest form of one isolated interstitial, at which the hops that were found join into one network in three directions. The energy to make the interstitial, its binding to other defects, and zero-point motion are left out.", "The supercell has 66 atoms and repeats every 9.6 Å, with the crystal's lattice held. The interstitial is neutral, since the crystal is a metal.", "The potential's own figures, the hops' lengths and the size corrections come from structures that the learned potential PET-MAD relaxed and DFT didn't. The potential was trained on r²SCAN.", "Each energy has its own size correction, for the strain between the defect and its periodic copies, which the potential finds in a cell of 264 atoms.", "The search follows a limited number of forms and hops, and can miss a lower path.", "Fixed settings of the search for hops, unless a run says otherwise: BFGS relaxes the defect's forms to 0.015 eV/Å or for 150 steps, whichever comes first. Each hop is first relaxed halfway along, in up to 5 of the roomiest ways past the atoms in between. Only hops that may bear on a barrier, and a few more, get a band, by one of those ways. Another way gets one only if its middle lies below that band's top, so a lower way can be missed. A band starts with 5 to 9 images between its ends, and has springs of 1 eV/Å² and the improved tangent. FIRE moves it to 0.3 eV/Å or for 25 steps, and then, with its top image climbing and looser limits for the others, to 0.04 eV/Å or for 80 steps. A band that passes a resting place is split there. A top image that hasn't settled is then moved on its own, by BFGS. A hop is given up if its ends relax to other places, if over 0.12 eV/Å is left on its top image, or if an atom jumps over 2.2 Å between images. In a larger cell BFGS relaxes each form and saddle to 0.01 eV/Å or for 110 steps, with a saddle kept from moving along its unstable mode, or along its band if none is found. It counts as lost there if its fastest atom's distance to one of its 4 nearest neighbours changes by over 0.3 Å. Any band still running 120 minutes into the search is stopped, and so is any relaxation at 180 minutes.", "Fixed settings of the denser bands in PET-MAD: up to 12 hops that still have no saddle, and may decide the easiest path or the barrier that was asked for, get such bands from two starts, and keep the lower. Those have 7 to 35 images between their ends, whatever number the run has set, and springs of 5 eV/Å². FIRE moves them whole for up to 250 steps, and only then do their top images climb, by BFGS. They are given up 220 minutes into the search, and in this potential the search's other two limits on time are 180 minutes longer than usual.", "Fixed settings of DFT's correction of a hop: it takes up to 10 quasi-Newton steps, which start from the potential's force constants and move no atom over 0.2 Å. They end once the next is predicted to change the energy by under 0.02 eV, or 0.06 after the last that is allowed, and that change is added. A saddle whose first forces reach 0.15 eV/Å (rms) is also tested by a step off it, if any step is left.", "The values leave out spin–orbit coupling."], "caution": "Some of these results are doubtful; see the notes after them.", "structure": {"cell": {"a": 10.115, "b": 4.501, "c": 6.381, "beta": 108.59}, "sites": [["Sc", "2a", 0, 0, 0], ["Sc", "4i", 0.3229, 0, 0.1695], ["Sc", "4i", 0.3295, 0, 0.657], ["Hf", "2c", 0, 0, 0.5], ["N", "2d", 0, 0.5, 0.5], ["N", "4i", 0.1642, 0, 0.3331], ["N", "4i", 0.1649, 0, 0.8318]], "relaxed_in": "r²SCAN", "starting_structure": "a calculated one from the Alexandria database"}, "values": {"barrier_in_all_three_directions_eV": 7.91, "hops_calculated_in_DFT": [{"between": "two like interstitial sites", "atoms_move_in_step": false, "atoms_move_by_Å": [4.55, 4.52], "saddle_above_the_lowest_form_eV": 7.91}], "neighbours_of_the_atom_that_moves_farthest": {"at_the_limiting_saddle": "2 Sc at 1.93 to 2.03 Å and 1 N at 1.37 Å", "nearest_other_atom_there": "Hf at 2.38 Å", "nearest_Sc_there_had_they_not_moved": "1.58 to 1.99 Å", "nearest_Sc_when_it_is_on_its_lattice_site": "5 at 2.18 to 2.25 Å"}, "size_correction_in_the_barrier_eV": -0.02, "by_the_learned_potential_alone": {"barrier_in_all_three_directions_eV": 7.8, "energies_along_the_limiting_hop_without_size_correction_eV": [0.0, 0.0, 0.0, 0.0, 0.0, 0.0, 0.0, 0.0, 0.63, 2.54, 4.9, 7.1, 7.65, 7.81, 7.69, 7.65, 7.82, 7.64, 6.78, 4.16, 1.74, 0.42, 0.36, 1.04, 2.99, 5.61, 7.29, 7.33, 7.28, 6.99, 7.09, 7.24, 7.31, 5.18, 2.83, 0.8, 0.0], "limiting_hop_bows_by_Å": 1.5}}, "ground_state": {"method": "r²SCAN", "program": "dft", "energy_above_hull_meV_per_atom": 28, "magnetic_order": "none"}, "notes_on_the_results": {"notes": ["As the potential relaxes it, without DFT, the interstitial is at (0.00, 0.50, 0.00), with 6 Sc at 2.17 to 2.28 Å and 12 N at 3.18 to 3.22 Å.", "The path passes a resting place that DFT didn't calculate, and that the potential, on a structure that it alone relaxed, puts within 0.20 eV of the lowest form. If DFT had it lower than that form, the barrier would be higher by the difference. The path also needs 1 other kind of hop, with a lower saddle, which this calculation left to the potential. The search sought no hop to a further resting place, which the potential alone puts 7.48 eV above the lowest form in the cell of 66 atoms. That is below the potential's own top for the 7.91 eV hop, so a path by way of it might be lower.", "In the potential, and before any correction for the cell's size, the limiting hop has a resting place on the way, 7.46 eV below the saddle.", "On the potential's interstitial and saddle, r²SCAN found forces of 0.18 eV/Å (rms). Relaxing them in r²SCAN moved atoms by up to 0.08 Å. That took 1 step for the interstitial and 1 step for the saddle.", "Of 15 candidate hops, the potential has a finished band for 6. The search dropped 9 of the 15 beforehand, for lying over about 5 eV halfway or for sliding to another resting place. With no correction for the cell's size, it has the limiting hop's top at 7.82 eV. The lowest hops that this calculation left to the potential are one in which 2 atoms move, but not in step, by 3.18 and 3.18 Å, with its top at 4.26 eV; one in which 2 atoms move, but not in step, by 3.21 and 3.18 Å, at 4.35 eV; another in which 2 atoms move, but not in step, by 3.18 and 3.18 Å, at 4.55 eV.", "The easiest path, which crosses the crystal in the ab plane, takes 4.53 eV without a size correction, by a calculation that rests partly on structures which only the potential relaxed.", "The potential's own barrier is rough, as any over 3 eV is, since a potential learns few cells that are so squeezed.", "In the supercell the potential has 4.26 eV for the saddle that limits its own easiest path, and on the same structures, with no atom moved, a second potential, PET-OMat, has 4.21 eV."]}, "run_times": {"this_property": ["The learned potential PET-MAD, relaxations and nudged elastic bands for an interstitial's hops, then single points of the smaller cell in PET-OMat (67 atoms, at least 6 paths, minima and saddles relaxed again with 265 atoms): 1.8 h on 16 vCPUs (AMD EPYC).", "The learned potential PET-MAD, finite-difference Hessian to precondition DFT's steps, 2 runs (67 atoms): 75 to 86 s each on 4 vCPUs (AMD EPYC).", "r²SCAN single point, 5 runs (67 atoms, 72 k-points): 59 s to 2.2 min each on 16 vCPUs (AMD EPYC), summing to 7.2 min.", "Together these used 31 vCPU-hours."]}}